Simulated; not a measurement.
{"formula": "SrSnIrO6", "space_group": "P-31c", "property": "dielectric response", "method": {"name": "r²SCAN finite displacements for the vibrations and the Born charges, by forces and Berry phases, and HSE06 perturbation theory for the electronic permittivity, at 0 K, in its magnetic order and averaged over that order's domains", "program": "dft", "known_error": "In our tests of this method on magnetic insulators in which HSE06 gave a value, most of them with a U, the electronic permittivity was typically 5% from the measured one (12 crystals, whose mean errors reached 10%), and the static one typically 7% (15, many measured at room temperature, whose mean errors reached 21%), but no tested crystal had a moment on a 4d or 5d metal."}, "notes": ["Perturbation theory here doesn't take r²SCAN with spin, so the electronic permittivity is HSE06's, on the same structure.", "The indices and the reflectance, at normal incidence, hold well below the gap and above the vibrations, and the polarisability is by Clausius and Mossotti's relation. A single permittivity is a mean over directions, and the single index and the reflectance follow from the mean electronic permittivity. The principal indices are listed lowest first, and the birefringence is their spread.", "Tensors have x along a and y in the plane of a and b, and a Born tensor is that of the atom at its site's listed position, with a row for each direction of the field.", "The listed frequencies are harmonic, at Γ and transverse, with each degenerate set given once. Stability away from Γ wasn't calculated.", "The values leave out spin–orbit coupling.", "The remaining notes are on the crystal's structure and ground state.", "The magnetic orders were compared without spin–orbit coupling, which is strong on Ir, and can change which is lowest.", "r²SCAN can choose the wrong magnetic order, or give one to a crystal that really has none."], "caution": "Some of these results are doubtful; see the notes after them.", "structure": {"cell": {"a": 5.324, "c": 10.636}, "sites": [["Sr", "2b", 0, 0, 0], ["Sn", "2c", "1/3", "2/3", 0.25], ["Ir", "2d", "2/3", "1/3", 0.25], ["O", "12i", 0.0195, 0.3833, 0.6477]], "relaxed_in": "r²SCAN", "starting_structure": "a calculated one from the Alexandria database"}, "values": {"static_permittivity": 13.6, "electronic_permittivity": 4.86, "ionic_permittivity": 8.72, "refractive_index": 2.2, "principal_refractive_indices": [1.882, 2.349, 2.349], "birefringence": 0.467, "reflectance_below_the_gap": 0.141, "electronic_polarisability_Å3_per_formula_unit": 17.5, "static_permittivity_tensor": [[16.1, 0, 0], [0, 16.1, 0], [0, 0, 8.63]], "electronic_permittivity_tensor": [[5.52, 0, 0], [0, 5.52, 0], [0, 0, 3.54]], "born_charges_e": [{"site": "Sr", "mean": 2.88, "tensor": [[2.51, -0.47, 0], [0.47, 2.51, 0], [0, 0, 3.62]]}, {"site": "Sn", "mean": 4.26, "tensor": [[5.84, 0, 0], [0, 5.84, 0], [0, 0, 1.08]]}, {"site": "Ir", "mean": 5.49, "tensor": [[6.33, 0, 0], [0, 6.33, 0], [0, 0, 3.82]]}, {"site": "O", "mean": -2.1, "tensor": [[-2.51, -1.11, -0.53], [-0.96, -2.39, -0.68], [-0.23, -0.77, -1.42]]}], "infrared_active_frequencies_cm-1": [110, 114, 125, 135, 187, 246, 248, 303, 452, 498, 499, 556, 604, 614], "permittivity_that_each_adds": [0.15, 0.19, 1.42, 1.11, 0.68, 0.02, 1.42, 0.86, 0.02, 2.36, 0.06, 0.02, 0.32, 0.1], "other_optical_frequencies_cm-1": [58, 80, 115, 177, 204, 252, 256, 288, 304, 310, 455, 503, 506, 567, 597, 598, 623, 685, 701, 704], "highest_polar_longitudinal_frequency_cm-1": 688}, "ground_state": {"method": "r²SCAN", "program": "dft", "energy_above_hull_meV_per_atom": 29, "magnetic_order": "antiferromagnetic", "kind_of_order_is_decided_in_this_method": false}, "notes_on_the_results": {"notes": ["Of the 8.72 that the ions add to the mean permittivity, 2.36 comes from the vibration at 498 cm⁻¹ (kinetic energy 88% O), 1.42 from that at 125 cm⁻¹ (81% Sr) and 1.42 from that at 248 cm⁻¹ (51% Sn, 33% O and 15% Ir). The lowest vibration that adds 0.1 or more is at 110 cm⁻¹ (99% Sr), and adds 0.15. The polar vibrations' mean frequency, weighted by what each adds and taken over inverse squares, is 190 cm⁻¹.", "The lowest optical vibration's kinetic energy is 47% Ir, 30% Sn and 22% O, and the highest one's 100% O.", "Where the gap without exact exchange is narrow or closed, as it is here, HSE06's electronic permittivity can be far off.", "The structure's symmetry forbids piezoelectricity.", "For comparison, the crystal was relaxed again and calculated wholly in PBEsol, with a U of 2.5 eV on Ir. Its volume there is 0.7% smaller. Its gap on the k-mesh is then 0.47 eV. That gives a mean electronic permittivity of 7.79 and a static one of 16.7, with the lowest vibration at 58 cm⁻¹. That relaxation, and any run in PBEsol with phonons or Berry phases, count in this record's times, but not in its values.", "The remaining notes are on the crystal's structure and ground state.", "The magnetic order is undecided, since the states that were compared may fill their orbitals differently.", "Without a U, the gap in r²SCAN of a compound with moments on an open d shell can be several times too narrow."]}, "run_times": {"this_property": ["r²SCAN finite-difference Γ-point phonons with their ground state (36 atoms, 54 k-points, spin-polarised): 28 min on 16 vCPUs (Intel Xeon).", "r²SCAN single point with Berry-phase polarisation, 28 runs (36 atoms, 112 k-points, spin-polarised): 54 s to 4.1 min each on 16 vCPUs, summing to 55 min.", "HSE06 single point (36 atoms, 16 k-points, spin-polarised): 60 s on 16 vCPUs (AMD EPYC).", "HSE06 DFPT permittivity and Born charges with their ground state (36 atoms, 16 k-points, further k-points of its own for the field's response, spin-polarised): 20 min on 32 vCPUs (Intel Xeon).", "PBEsol+U single point, 8 runs (36 atoms, spin-polarised): from 10 s (24 k-points) to 25 s (72 k-points) on 16 vCPUs (AMD EPYC), summing to 2.2 min.", "PBEsol+U search for the lowest filling of the orbitals (36 atoms, 4 k-points, spin-polarised, light settings): 11 s on 4 vCPUs (AMD EPYC).", "PBEsol+U relaxation (36 atoms, 32 k-points, spin-polarised, 6 steps): 29 s on 16 vCPUs (AMD EPYC).", "PBEsol+U single point with band energies, 2 runs (36 atoms, 72 k-points, spin-polarised): 44 s (bands at 25 k-points) and 68 s (bands at 94 k-points) on 16 vCPUs.", "PBEsol+U DFPT Γ-point phonons, permittivity and Born charges with their ground state (36 atoms, 72 k-points, further k-points of its own for the field's response, spin-polarised): 21 min on 16 vCPUs (Intel Xeon).", "Together these used 40 vCPU-hours."]}}